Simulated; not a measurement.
{"formula": "Ca3Cu4Sb4", "space_group": "P-3m1", "property": "optical response and colour of a metal", "method": {"name": "r²SCAN", "program": "dft", "known_error": "In our tests on 21 metals, its reflectance near 633 nm missed the measured one by 4 percentage points in the median, but by 19 to 28 in copper, TiN and AuAl₂, and in an earlier test by 38 in VN."}, "notes": ["The spectrum is that of independent particles, without local fields or spin–orbit coupling. The free electrons' damping isn't calculated, but taken as 0.1 eV. The transitions between bands are smeared by 0.1 eV, and their lifetimes, which would smooth peaks and dips, are left out.", "A reflectance is a flat surface's at normal incidence, and the colour is that of its mirror reflection in daylight. They and ε are means over polarisations. The film is free-standing and has that mean ε, and the sunlight is AM1.5G. The sphere is far smaller than the wavelength, and a value for a range is a mean over photon energy.", "r²SCAN puts the filled d bands of Cu too high, so any transitions from them begin too low, in a true metal by some tenths of an eV.", "The lowest plasmon is taken as the first energy at which ε₁ rises through zero with an ε₂ under 2, or under 5 if that zero is sharp. The strongest peak of energy loss can lie far higher. Over 8 eV ε₁ often grazes zero, so the plasmon can be many eV wide, and another zero could have counted. Its energy hasn't been tested against measurement."], "structure": {"cell": {"a": 4.395, "c": 15.3}, "sites": [["Ca", "1a", 0, 0, 0], ["Ca", "2c", 0, 0, 0.2739], ["Cu", "2d", "1/3", "2/3", 0.1455], ["Cu", "2d", "1/3", "2/3", 0.5723], ["Sb", "2d", "1/3", "2/3", 0.4003], ["Sb", "2d", "1/3", "2/3", 0.8648]], "relaxed_in": "r²SCAN", "starting_structure": "a calculated one from the Open Quantum Materials Database"}, "values": {"unscreened_plasma_energy_of_free_electrons_eV": 3.15, "least_unscreened_plasma_energy_over_polarisations_eV": 1.03, "polarisation_of_plasmon_and_onset": "across c", "lowest_plasmon_eV": 13.62, "interband_onset_eV": null, "reflectance_percent": {"450 nm": 39, "550 nm": 46, "633 nm": 41, "650 nm": 39}, "permittivity_at_633_nm": {"ε1": 9.0, "ε2": 13}, "interband_ε2": {"0.5 eV": 10, "0.75 eV": 11, "1 eV": 7.3, "1.25 eV": 6.4, "1.5 eV": 12, "2 eV": 13, "3 eV": 12, "5 eV": 8.2}, "colour_CIELAB": {"L*": 73, "a*": -5, "b*": 5, "C*": 7}, "sunlight_absorbed_by_an_opaque_piece_percent": 57, "daylight_through_a_10_nm_film_percent": 34, "width_of_hyperbolic_range_eV": 0.43, "absorption_of_a_small_sphere_in_water_um2_per_um3": {"400 to 700 nm": 14, "700 to 1350 nm": 8.4}, "mean_interband_ε2_from_800_to_2500_nm": 8.9}, "ground_state": {"method": "r²SCAN", "program": "dft", "energy_above_hull_meV_per_atom": 50, "magnetic_order": "none"}, "notes_on_the_results": {"notes": ["The free electrons' plasma energy is 3.15 eV (3.8 across c and 1.0 along c). The plasmon is given for light polarised across c, where the crystal conducts best. That polarisation's ε₁ first rises through zero at 1.25 eV, but with an ε₂ of 4.2 that is too damped to count as a plasmon. With such a loss a zero counts only if its width is under a fifth of its energy, and this one's width is 0.28 eV, which depends on the assumed damping. The lowest zero that is sharp, or has little loss, is the plasmon at 13.62 eV.", "Up to 8 eV, the mean ε₂ of the transitions between bands has local peaks of 13 at 2.5 eV and 11 at 4.4 eV. For light polarised across c, the ε₂ of the transitions between bands is already over 1 at 0.3 eV, the lowest energy that is looked at, so no onset is given. A clear window, in which it stays under 1 just above the plasmon, is looked for only where the plasmon lies under 5 eV.", "At 633 nm, by axis, ε is 12 + 6.0i across c and 3.5 + 26i along c. Depending on the polarisation, it reflects 34% across c and 56% along c, a contrast of 23 points by the unrounded values.", "Between 0.5 and 5 eV, a small sphere of it in water absorbs with its most prominent peak at 1.18 eV, where its cross-section for each volume is 16 μm² per μm³ and ε is −2.0 + 5.1i for the polarisation that absorbs most. By 5 eV that cross-section has risen further, to 63. The sphere's plasmon needs ε₁ near −3.5 and a small ε₂.", "From 0.3 eV, the lowest energy that is looked at, to 0.73 eV the crystal is hyperbolic: ε₁ is negative for one polarisation and positive for another, and in both larger in size than ε₂. The loss matters least at 0.33 eV, where ε is −102 + 52i across c and 8.4 + 4.1i along c. Its upper end is set by the negative ε₁, and just beyond it ε is −16 + 16i across c."]}, "run_times": {"this_property": ["r²SCAN single point with independent-particle optics (11 atoms, 300 k-points, 171 bands, k·p interpolation between the k-points): 2.1 min on 4 vCPUs (AMD EPYC)."]}}